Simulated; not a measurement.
{"step": "Cu(hfac)2* → Cu(hfac)* + hfac*", "covered_by": "CH3*, 5 in the cell, or 2.7 a nm²", "abbreviations": {"hfac": "hexafluoroacetylacetonate, C5HO2F6"}, "face": "θ-CuAl₂(001)", "about": "Part of a network of reactions for the thermal atomic layer deposition of CuAl2 on itself. The slab was cut from the crystal at rev-vdW-DF2's lattice (a = 6.044, c = 4.870 Å), and is 7.1 Å thick, with its lowest 55% of atoms held and Al outermost. In rev-vdW-DF2 it had the lowest surface energy of 29 endings of 9 low-index faces that aren't polar, each in its smallest cell, at chemical potentials midway between those of the film's equilibria with its two neighbouring solids. In rev-vdW-DF2's tests of this slab with Cl, CO and an adatom, a finer k-mesh than the energies' moved an energy of adsorption by up to 0.07 eV (5.8%), a wider cell (where the site was the same) by 0.02 eV (1.8%), and more held layers by 0.10 eV (8.0%), where the percentages are of those energies' mean size. The film is taken to be this form of the crystal, though it may grow in another, or be amorphous.", "method": "Plane-wave PAW DFT in our DFT code. rev-vdW-DF2 made the structures and vibrations, from starts that learned potentials proposed, and r²SCAN+rVV10, optB88-vdW and RPBE are single points on those structures. optB88-vdW is close kin to rev-vdW-DF2, so their agreement shows little. RPBE has no dispersion, so it binds large fragments too weakly, to the slab and to each other. A star marks what is adsorbed. Energies are electronic, with no zero-point energy unless they say so. PET-MAD ran with D3 dispersion. The slab is Al80Cu30, with its lowest 60 atoms held, in a cell of 1.83 nm² by 25 Å, with a dipole correction. Its k-mesh is 2×2 shifted for structures and 3×3 for energies, which are extrapolated from a Gaussian smearing of 0.2 eV. Each energy had a search for lower electronic states. rev-vdW-DF2's also tested for a magnet, and the other methods have spin only where it found one. In a bond or a structure the slab's atoms are marked (s) and the layer's (l), and z is from the slab's highest atom under the layer alone. Atoms count as bonded within 1.22 times the sum of their covalent radii plus 0.1 Å, and hollows of different stacking aren't told apart. Wavenumbers are with the slab held still, so by the reduced mass the stretch of a bond to one of its atoms is too low, by up to about half where that atom is much the lighter. The layer is held still too, so the stretch of a heavy atom's bond to one of its light atoms can be several times too low. The layer's copies are spectators, and whatever the equation names is added to them. Every structure has that same count, which stay whole on the slab but are arranged anew, and its energy is taken against the layer alone, as its own search arranged it, which needn't be the lowest way. What is added can squeeze the spectators into the rest of a small cell, which can cost more than on a wide face at this coverage. Only a metal atom that is added, bare or in a complex, may bond to spectators, and not if one of its ligands is their like. Any other bond to one counts as another species, and so as another step. Whether such a layer would form, or last at a process's temperature, isn't tested here. Each reactant and product is at its lowest found, in a cell of its own with the whole layer. But Cu(hfac)2* was sought by landing the free molecule, so a lower form may lie behind a barrier. A path may pass through such a form, and the values still count from the given one.", "the_layer_alone_in_rev-vdW-DF2": {"copies_by_their_bonds": {"C to 1 Al": 5}, "it_rebuilds_the_face": "It moves atoms of the slab by up to about 0.9 Å."}, "search": "The learned potential PET-MAD began 32 scans, tried tops in 64 further arrangements of the spectators, and refined the lowest. DFT tried 4 of its lowest paths, and a lower one may exist. Moves between sites, of the spectators too, are taken to be faster than the step.", "known_errors": ["Against 15 barriers of small molecules on Ru, Rh, Ir and NiAl, derived from measurements (three are those of functionals that match molecular beams, one of them RPBE), the mean absolute error was 0.41 eV (46% of the mean size) in rev-vdW-DF2, 0.50 (55%) in r²SCAN+rVV10, 0.35 (39%) in optB88-vdW and 0.16 (18%) in RPBE. On average rev-vdW-DF2 put the 7 from the gas 0.56 eV (77%) too low, the 5 splittings on the surface 0.29 eV (31%) too low and the 3 recombinations 0.28 eV (22%) too high. In rev-vdW-DF2, 29 differences between them of over 0.2 eV (0.87 on average) were 58% off, and 86% had the right sign. So rev-vdW-DF2 missed our pass mark (0.2 eV and 25%, with differences under 50% off and 85% right in sign). RPBE met it. Trends between faces are barely tested. No measured case had a halogen, a precursor or a large ligand, or was on Mo or a silicide.", "In all 26 whole reactions that were checked against tabulated enthalpies (of metal halides, carbonyls and RuO₄), all four methods put the way from the gaseous precursor to the film too far uphill, by a mean 1.6 to 1.9 eV a molecule (47% to 57% of the mean size). Their spread doesn't show this error, and how it's shared among the steps is unknown.", "That check is of clean faces. Among spectators only two values were checked, water's binding among O on Ru and CO's barrier to burning among O on Rh (with 0.44 of a layer, against the measured 0.5), and the mean absolute error was 0.18 eV (20% of the mean size) in rev-vdW-DF2, 0.33 (37%) in r²SCAN+rVV10, 0.18 (21%) in optB88-vdW and 0.27 (30%) in RPBE. These are too few for a pass.", "A lower arrangement may exist. A fragment that is no step's reactant has seldom had such a start.", "Of 161 random states and tops on covered faces, a search twice as long from another seed found one lower by over 0.1 eV for 29 (18%), by 1.12 eV at most, and only a higher one for 25. It found one for 1 of the 2 that had none.", "In 14 random cases with no spin in the narrower cells, VASP's r²SCAN+rVV10 gave the saddles' heights over their two ends within 0.008 eV of this program's on average (1.0% of their mean size), and 0.04 eV at worst."], "outcome": "The top is a saddle that was converged on DFT's forces, with a negative curvature along its mode. DFT relaxations from its two sides gave the structures before and after it. Those could stop at 0.05 eV/Å, so either may be a shelf and no true minimum.", "top_above_the_reactants_eV": {"covered": {"rev-vdW-DF2": 0.09, "r²SCAN+rVV10": 0.15, "optB88-vdW": 0.08, "RPBE": 0.12, "range": "0.07 eV, 64% of their mean size (0.07 eV without RPBE)"}, "clean": {"r²SCAN+rVV10": 0.54, "optB88-vdW": 0.29, "RPBE": 0.29}}, "top_above_the_free_molecule_eV": {"covered": {"rev-vdW-DF2": -5.99, "r²SCAN+rVV10": -6.29, "optB88-vdW": -6.53, "RPBE": -2.48, "range": "4.05 eV, 76% of their mean size (0.54 eV without RPBE)", "signs": "agree"}, "clean": {"r²SCAN+rVV10": -5.96, "optB88-vdW": -6.31, "RPBE": -2.99}}, "rise_of_the_top_from_the_clean_face_eV": {"r²SCAN+rVV10": -0.33, "optB88-vdW": -0.22, "RPBE": 0.51, "signs": "differ, but only by RPBE's"}, "entrance": "PET-MAD pressed the molecule through the layer onto the slab and lifted it off in several ways, and DFT relaxed only the highest point of the lowest one or two, with the height of its centre held and springs that keep its bonds from stretching far, which can raise it. A point whose layer then moved by over 0.8 Å is passed over, so the easiest way in may be lower. It lay 3.2 Å from the slab, and at -0.69 eV against the free molecule in rev-vdW-DF2. So no clear barrier over the gas was seen, but the potential may hide one further in. The layer moved by up to 0.3 Å in that relaxation, so a point further in may lie higher.", "rates": {"about": "By transition-state theory, at kT/h over the highest in free energy of the top and the two sides, with no tunnelling, diffusion or count of equivalent paths. Where two fragments meet, a constant is per site, and is to be multiplied by both coverages. The adsorbate's atoms vibrate harmonically on a rigid slab, with imaginary modes and those under 50 cm⁻¹ raised to that, which understates the entropy of what is loosely bound. They leave out the layer's own vibrations and the entropy of its arrangements. The products apart have no energy here, so no rise to them is counted.", "°C": [200, 300, 400], "forward": {"rev-vdW-DF2_zero_point_change_to_the_top_eV": -0.01, "rev-vdW-DF2_prefactor_over_the_top_at_300_°C_per_s": "2.4e+12", "log10_rate_constant_per_s": {"rev-vdW-DF2": [11.5, 11.7, 11.8], "r²SCAN+rVV10": [10.9, 11.2, 11.4], "optB88-vdW": [11.6, 11.7, 11.8], "RPBE": [11.2, 11.4, 11.6], "range": [0.7, 0.5, 0.4], "range_without_RPBE": [0.7, 0.5, 0.4]}}, "from_the_gas": {"about": "Of an ideal gas that is trapped at every collision, and then either leaves or takes this step, on 15 sites a nm². It assumes a free way to where the path begins, which may be a ready hole in the layer, so the real chance may be orders of magnitude lower.", "collisions_per_site_and_s_at_10_Pa": [3700.0, 3400.0, 3100.0], "log10_chance_per_collision_if_the_way_in_is_free": {"rev-vdW-DF2": [0.0, 0.0, 0.0], "r²SCAN+rVV10": [0.0, 0.0, 0.0], "optB88-vdW": [0.0, 0.0, 0.0], "RPBE": [0.0, 0.0, 0.0], "range": [0.0, 0.0, 0.0], "range_without_RPBE": [0.0, 0.0, 0.0]}}}, "in_rev-vdW-DF2": {"apart": {"Cu(hfac)2*": "Cu to 4 Al and 1 Cu; O to 1 Al (×3); C to 1 Al (×2); O to 2 Al"}, "along_the_path": {"before": {"eV_against_the_top_on_the_structures_mesh": -0.1, "parting_Cu1–O16_Å": 2.15, "bonded": "Cu to 4 Al and 1 Cu; O to 1 Al (×3); C to 1 Al (×2); O to 2 Al"}, "top": {"eV_against_the_top_on_the_structures_mesh": 0.0, "parting_Cu1–O16_Å": 2.86, "bonded": "Cu to 4 Al and 1 Cu; O to 1 Al (×3); C to 1 Al (×2); O to 2 Al"}, "after": {"eV_against_the_top_on_the_structures_mesh": -0.02, "parting_Cu1–O16_Å": 3.08, "bonded": "Cu to 4 Al and 1 Cu; O to 1 Al (×2); C to 1 Al (×2); O to 2 Al (×2)"}}, "at_the_top": {"bonds_to_the_slab_Å": {"Cu1–Cu(s)": [2.34], "Cu1–Al(s)": [2.6, 2.61, 2.67, 2.72], "O2–Al(s)": [1.85], "C6–Al(s)": [2.11], "O7–Al(s)": [1.78], "O16–Al(s)": [1.85], "C20–Al(s)": [2.12], "O21–Al(s)": [1.9, 1.9]}, "own_bonds_Å": {"Cu1–O2": 2.03, "O2–C3": 1.36, "C3–C4": 1.34, "C4–C6": 1.49, "C6–O7": 1.44, "C6–C8": 1.53, "C8–F9": 1.36, "C8–F10": 1.38, "C8–F11": 1.35, "C3–C12": 1.51, "C12–F13": 1.35, "C12–F14": 1.38, "C12–F15": 1.36, "O16–C17": 1.35, "C17–C18": 1.34, "C18–C20": 1.48, "C20–O21": 1.5, "C20–C22": 1.52, "C22–F23": 1.37, "C22–F24": 1.36, "C22–F25": 1.35, "C17–C26": 1.5, "C26–F27": 1.37, "C26–F28": 1.36, "C26–F29": 1.35}, "bader_charge_e": -5.11, "bader_charges_e": {"Cu1": -0.0, "O2": -1.33, "C3": 0.54, "C4": -0.01, "C6": 0.0, "O7": -1.31, "C8": 1.68, "F9": -0.64, "F10": -0.68, "F11": -0.62, "C12": 1.72, "F13": -0.63, "F14": -0.64, "F15": -0.62, "O16": -1.37, "C17": 0.56, "C18": -0.03, "C20": -0.1, "O21": -1.41, "C22": 1.7, "F23": -0.67, "F24": -0.62, "F25": -0.63, "C26": 1.72, "F27": -0.64, "F28": -0.62, "F29": -0.63}, "work_function_eV": {"the_layer_alone": 4.33, "with_it": 4.86}, "wavenumbers_cm-1": "20 36 42 51 52 57 59 60 63 68 73 77 78 101 101 124 135 156 158 166 179 181 208 234 236 249 264 288 297 309 335 339 350 355 359 379 429 464 472 479 486 492 495 510 520 552 564 577 602 614 628 649 660 684 685 718 733 746 791 817 837 844 873 920 939 994 1007 1020 1036 1049 1060 1079 1095 1103 1109 1126 1130 1172 1181 1256 1270 1321 1326 1651 1662 3103 3110", "to_the_nearest_spectators_Å": ["F25–H(l) 2.49", "F23–H(l) 2.58", "F14–H(l) 2.62"], "structure_Å": "Cu1 0.00 0.00 0.84; O2 1.42 -1.31 1.46; C3 2.38 -1.08 2.40; C4 3.19 -0.01 2.47; H5 3.93 -0.01 3.27; C6 3.16 1.18 1.59; O7 1.85 1.49 1.09; C8 3.63 2.35 2.44; F9 4.93 2.21 2.81; F10 3.55 3.56 1.77; F11 2.91 2.53 3.57; C12 2.44 -2.22 3.39; F13 3.38 -2.05 4.34; F14 2.72 -3.40 2.75; F15 1.24 -2.40 4.01; O16 -2.80 0.35 1.28; C17 -3.46 0.98 2.27; C18 -3.58 2.31 2.40; H19 -4.17 2.69 3.23; C20 -2.98 3.35 1.53; O21 -1.76 2.89 0.78; C22 -2.48 4.43 2.48; F23 -1.88 5.48 1.83; F24 -1.54 3.97 3.35; F25 -3.49 4.94 3.22; C26 -4.07 0.03 3.26; F27 -4.83 -0.91 2.60; F28 -3.12 -0.66 3.94; F29 -4.87 0.63 4.16; Cu(s) -0.22 0.15 -1.49; Al(s) -2.06 1.27 -0.15; Al(s) 1.32 1.93 -0.55; Al(s) -1.49 -1.76 -0.52; Al(s) 1.64 -1.64 -0.35; Al(s) 4.35 0.80 -0.11; Al(s) -4.25 3.73 -0.12; Al(s) -1.11 4.10 -0.53; H(l) -4.09 7.15 2.22; H(l) 0.65 5.46 2.34; H(l) 3.85 -5.75 2.45"}}, "doubts": ["Some of these results are doubtful; see the notes after them."], "notes_on_the_results": {"doubts": ["Cu(hfac)2*, with the layer, moves an atom of the slab by about 0.93 Å, so it doesn't simply lie on the face as that was cut.", "On PET-MAD 8 of 56 starts of Cu(hfac)2* broke up, so it may split where it reaches the slab, as most of those starts put it in a ready hole in the layer. Its state is only the lowest that stayed whole.", "On PET-MAD 41 of 112 starts of Cu(hfac)2* on the clean face broke up, so it may split as it lands. Its state is only the lowest that stayed whole.", "On a rigid slab the saddle has no imaginary mode, so its lowest one is left out of the rates.", "The top, with the layer, moves an atom of the slab by about 1.0 Å, so it doesn't simply lie on the face as that was cut."]}, "run_times": ["a search for a fragment's layers with the learned potential PET-MAD (210 atoms): 7,570 s on 16 vCPUs (AMD EPYC).", "anneals by molecular dynamics, and relaxations with a learned potential, and not DFT (130 atoms): 84 s on one shared H100.", "relaxations with a learned potential, and not DFT (130 atoms): 1 s on one shared H100.", "rev-vdW-DF2 relaxation of a slab in our DFT code, 5 runs (130 atoms): 142 to 281 s each on 16 vCPUs (AMD EPYC, Intel Xeon).", "rev-vdW-DF2 single point on a slab in our DFT code, with a search for lower electronic states, 4 runs (130 to 159 atoms): 34 to 408 s each on 16 vCPUs (AMD EPYC, Intel Xeon).", "a search for a fragment's poses with the learned potential PET-MAD (139 atoms): 3,090 s on 16 vCPUs (AMD EPYC).", "a search for a step's saddles with the learned potential PET-MAD, 2 runs (139 to 159 atoms): 2,222 to 2,836 s each on 16 vCPUs (AMD EPYC, Intel Xeon).", "a search for a fragment's poses among spectators with the learned potential PET-MAD (159 atoms): 2,293 s on 16 vCPUs (Intel Xeon).", "rev-vdW-DF2 search for a saddle and its ends in our DFT code, with the learned potential PET-MAD choosing the steps (159 atoms): 2,534 s on 16 vCPUs (Intel Xeon).", "r²SCAN+rVV10 single point on a slab in our DFT code, with a search for lower electronic states, 2 runs (130 to 159 atoms): 209 to 219 s each on 16 vCPUs (AMD EPYC, Intel Xeon).", "optB88-vdW single point on a slab in our DFT code, with a search for lower electronic states, 2 runs (130 to 159 atoms): 119 to 126 s each on 16 vCPUs (AMD EPYC, Intel Xeon).", "RPBE single point on a slab in our DFT code, with a search for lower electronic states, 2 runs (130 to 159 atoms): 92 to 111 s each on 16 vCPUs (AMD EPYC, Intel Xeon).", "rev-vdW-DF2 force constants of an adsorbate by finite differences in our DFT code, 5 runs (159 atoms): 1,149 to 3,164 s each on 16 vCPUs (AMD EPYC, Intel Xeon)."]}